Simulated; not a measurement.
{"formula": "Zr3Pd3ZnIn2", "space_group": "Amm2", "property": "electric field gradients and quadrupole couplings", "method": {"name": "r²SCAN", "program": "our DFT code", "known_error": "In our tests on 74 crystals, 83 quadrupole couplings of various elements lay typically 10% from the measured ones, and within 25% four times in five, though small ones can be far off."}, "notes": ["The gradients are for atoms at rest. Vzz is the tensor's principal value of largest size. A coupling is the size of eQVzz/h, for the isotope's tabulated quadrupole moment Q (Stone, IAEA, INDC(NDS)-0833, 2021). A site's number counts its element's sites in the structure's order.", "Spin–orbit coupling is left out, which can move the gradients at and beside In. In our tests it moved some heavy elements' by next to nothing, and Bi's in Bi₂Se₃ by over half."], "caution": "Some of these results are doubtful; see the notes after them.", "values": {"sites": {"Zr1": {"Vzz_1e21_V_per_m2": 4.87, "asymmetry": 0.37, "isotope": "91Zr", "quadrupole_coupling_size_MHz": 20.7, "highest_NQR_line_MHz": 6.06}, "Zr2": {"Vzz_1e21_V_per_m2": 1.07, "asymmetry": 0.99, "isotope": "91Zr", "quadrupole_coupling_size_MHz": 4.56, "highest_NQR_line_MHz": 1.21}, "Pd1": {"Vzz_1e21_V_per_m2": 5.36, "asymmetry": 0.76, "isotope": "105Pd", "quadrupole_coupling_size_MHz": 85.5, "highest_NQR_line_MHz": 23.5}, "Pd2": {"Vzz_1e21_V_per_m2": 12.2, "asymmetry": 0.45, "isotope": "105Pd", "quadrupole_coupling_size_MHz": 195, "highest_NQR_line_MHz": 56.5}, "Zn": {"Vzz_1e21_V_per_m2": -1.03, "asymmetry": 0.98, "isotope": "67Zn", "quadrupole_coupling_size_MHz": 3.04, "highest_NQR_line_MHz": 0.806}, "In": {"Vzz_1e21_V_per_m2": 6.82, "asymmetry": 0.73, "Vzz_axis": "along a", "isotope": "115In", "quadrupole_coupling_size_MHz": 127, "highest_NQR_line_MHz": 20.3}}}, "structure": {"cell": {"a": 3.478, "b": 12.988, "c": 7.456}, "sites": [["Zr", "2a", 0, 0, 0], ["Zr", "4d", 0, 0.1909, 0.3789], ["Pd", "2a", 0, 0, 0.5646], ["Pd", "4e", 0.5, 0.1663, 0.0909], ["Zn", "2b", 0.5, 0, 0.308], ["In", "4e", 0.5, 0.1322, 0.7231]], "relaxed_in": "r²SCAN", "starting_structure": "a calculated one from the Open Quantum Materials Database"}, "ground_state": {"method": "r²SCAN", "program": "our DFT code", "energy_above_hull_meV_per_atom": 4, "magnetic_order": "none"}, "notes_on_the_results": {"notes": ["By Löwdin's projections, In's p orbital along the axis of Vzz holds 0.79 electrons, and the two across it 0.91 each on average. These counts move charge from anions to cations, so they compare only between sites with like neighbours, and to about 0.03 electron. In our tests an imbalance of under 0.2 electron followed the gradient poorly.", "The gradient at Pd1 and Pd2 is what is left of large parts that cancel. In our repeats of gradients over 0.3 × 10²¹ V/m² that passed our other checks, our DFT code's and VASP's sizes differed by over a quarter at 3 of 36 sites of Pd and 12 of 55 of Pt.", "At Zr1, Zr2, Pd1, Pd2 and Zn, a coarser mesh of k-points may change the gradient by up to a quarter, or by 0.04 × 10²¹ V/m² where it is small.", "Where the asymmetry is near 1, Vzz's sign and axis say little."]}, "run_times": {"this_property": ["Our DFT code, r²SCAN single point with electric field gradients, 2 runs (9 atoms): 23 s (1,080 k-points) and 43 s (2,304 k-points) on 16 vCPUs (AMD EPYC).", "Our DFT code, r²SCAN single point (9 atoms, 540 k-points): 52 s on 4 vCPUs (AMD EPYC).", "Together these used 21 vCPU-minutes."]}}